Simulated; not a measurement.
{"material": "Si₀.₀₃₁₂₅Ge₀.₈₄₃₇₅Sn₀.₁₂₅/Al₀.₃₁₂₅Ga₀.₆₈₇₅As₀.₅Sb₀.₅ on InP(110)", "family": "junctions between semiconductors of different families", "design": {"substrate": "InP", "face": "110", "first": "Si0.03125Ge0.84375Sn0.125", "second": "Al0.3125Ga0.6875As0.5Sb0.5"}, "method": "VASP, version 6.6.1. Each layer is strained to the substrate's lattice and relaxed in r²SCAN+rVV10, an alloy as one quasirandom cell of 32 atoms. Its band edges are HSE06's, plus the shift that spin–orbit coupling gives the valence edge at Γ in r²SCAN. An alloy's conduction edge is the centre of its lowest valley, by our own unfolding of the cell's states. A cubic alloy's valence edge comes from the centre of its cell's three top levels, which our own code splits again by the standard three-band formula, with the parent crystals' calculated splitting under that strain and the cell's own strength of spin–orbit coupling. A superlattice of the two, of 24 to 128 atoms and relaxed in r²SCAN, lines them up by the electrostatic potential at its inner atoms. Our own optimiser moves the atoms, and a step whose electrons don't converge is discarded and repeated with another algorithm.", "check_against_measurements": {"summary": "Against 14 measured junctions between families, the barrier for holes missed by 0.38 eV on average and by up to 0.75. Ten have germanium or its tin alloy as one side, six of them from one laboratory, and all ten steps came out too large in size. Only two join a III–V to a II–VI, and both came out about 0.2 eV too small. The other two, with silicon and copper chloride, came out 0.6 eV too small, and silicon-rich layers were left out of these rules after that was seen. Ten were measured on (001), where the offset depends on the interface's make-up, and all were calculated on (110). Barriers for electrons missed by 0.34 on average, their changes were no better than predicting none, and the gaps weren't scored.", "properties": {"barrier for holes": {"bar": "missed, with values 0.38 eV off on average against a bar of 0.34, though its error in a change is 0.17 where predicting no change has 0.49", "least_change_taken_as_resolved": "0.65 eV"}}, "failed": {"barrier for electrons": "an error in a change of 0.34 eV, against a bar of 0.17 and 0.33 for predicting no change"}}, "no_result": "In HSE06 the s-like conduction state of Si₀.₀₃₁₂₅Ge₀.₈₄₃₇₅Sn₀.₁₂₅ lies below the top of its valence band, even without spin–orbit coupling, so it has no ordinary band edges.", "run_times": ["r²SCAN+rVV10 relaxation of a strained layer in VASP, 2 runs (32 atoms): 2,038 to 2,580 s each on 16 vCPUs (AMD EPYC).", "r²SCAN and HSE06 levels of a strained layer in VASP, 2 runs (32 atoms): 2,678 to 4,328 s each on 16 vCPUs (AMD EPYC).", "r²SCAN levels of a strained layer, without and with spin–orbit coupling, in VASP, 2 runs (32 atoms): 841 to 918 s each on 16 vCPUs (AMD EPYC, Intel Xeon).", "r²SCAN relaxation of the superlattice in VASP (128 atoms): 3,672 s on 60 vCPUs (AMD EPYC)."]}